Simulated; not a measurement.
{"formula": "Sr2Zn3SnGe4", "space_group": "P-4m2", "property": "Bader charges", "method": {"name": "r²SCAN, with Bader's analysis of the density", "program": "our DFT code", "known_error": "In our tests on over 100 crystals, our DFT code's and VASP's mean charges of an element differed by 0.01 e in the median, and by about 0.3 e at most, in perchlorates, where our DFT code's match a calculation with all the electrons."}, "notes": ["Sites are numbered by element in the order of the structure's list, and are given only where an element's atoms differ by 0.05 e or more.", "A Bader charge is not an oxidation state: in a salt it's usually smaller, and in an alloy it also counts how the atoms share the space.", "Our own script averages the atoms' charges, and gives any maximum of the density on a bond between two like atoms of a non-metal or metalloid to those atoms.", "Electrons between the atoms, as in an electride, count as an atom's unless the density has a maximum there.", "The values leave out spin–orbit coupling."], "structure": {"cell": {"a": 4.603, "c": 10.401}, "sites": [["Sr", "2g", 0, 0.5, 0.2659], ["Zn", "1a", 0, 0, 0], ["Zn", "2g", 0, 0.5, 0.6201], ["Sn", "1b", 0.5, 0.5, 0], ["Ge", "1c", 0.5, 0.5, 0.5], ["Ge", "1d", 0, 0, 0.5], ["Ge", "2g", 0, 0.5, 0.8603]], "relaxed_in": "r²SCAN", "starting_structure": "a calculated one from the Alexandria database"}, "values": {"mean_charges_e": {"Sr": 1.41, "Zn": 0.06, "Sn": 0.04, "Ge": -0.77}, "charges_of_unlike_sites_e": {"Ge1": -0.69, "Ge2": -0.7, "Ge3": -0.84}, "mean_basin_volumes_Å3": {"Sr": 19.8, "Zn": 17.5, "Sn": 25.7, "Ge": 25.6}}, "ground_state": {"method": "r²SCAN", "program": "our DFT code", "energy_above_hull_meV_per_atom": 82, "magnetic_order": "none"}, "run_times": {"this_property": ["Our DFT code, r²SCAN single point with Bader charges (10 atoms, 384 k-points): 43 s on 4 vCPUs (AMD EPYC)."]}}